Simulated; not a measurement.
{"series": "Reduction of Sn(IV) with 2 × fluoride, at a net charge of q, to Sn(II), with a proton for each electron", "what_changes": "the net charge q, by protons", "about": "These values are gathered from the members' own records, and the series may have further members that aren't given here. A pair of members is compared in the methods that have both. The methods disagree on it if two put it in opposite orders, each by more than any stated margin, and it's otherwise too close to tell if one is within that margin. Signs are counted likewise. A percentage is null where the mean size is within the margin. Agreement between methods doesn't show that they're right.", "quantities": [{"quantity": "standard potential against the hydrogen electrode, in V, with 12 outer waters", "methods_and_checks": ["Single points in def2-TZVPD and SMD water, with any CCSD(T) in a local approximation (DLPNO) and near its basis limit, on B3LYP-D4's structures and vibrations of the lowest forms that a learned potential proposed, at 25 °C. Any CCSD(T) has ωB97M-V's outer waters. All methods share their arrangements, which scatter by about 6 kJ/mol a solute, so small differences between members may be chance. Against 76 potentials that were measured, or follow from measured constants, ωB97M-V's values with 12 outer waters were 0.20 V off on average (34% of their mean size), with a mean error of +0.12. The other methods' average misses were: PBE0-D3(BJ) 0.19, r²SCAN-D4 0.31, CCSD(T) 0.08 (on 12). Between like-charged cases that differ only in the ion or the ligand, the 104 changes were off by 35% of their measured mean size, and 96% of the 83 of 0.2 V or more had the right sign. Within one oxidation state, the 46 changes were off by 14% of their measured mean size, and 100% of the 35 of 0.2 V or more had the right sign. The check of ωB97M-V, whose marks were 0.3 V, 50% and 85%, was passed."], "members": [{"member": "q = 0", "note": "[SnF₂(OH)₂(H₂O)₂] + 2 H⁺ + 2 e⁻ ⇌ [SnF₂(H₂O)] + 3 H₂O.", "ωB97M-V": 0.14, "PBE0-D3(BJ)": 0.28, "r²SCAN-D4": 0.09, "CCSD(T)": 0.1}, {"member": "q = −1", "note": "[SnF₂(OH)₃(H₂O)]⁻ + 2 H⁺ + 2 e⁻ ⇌ [SnF₂(OH)]⁻ + 3 H₂O.", "ωB97M-V": 0.12, "PBE0-D3(BJ)": 0.27, "r²SCAN-D4": 0.07, "CCSD(T)": 0.08}, {"member": "q = −2", "note": "[SnF₂(OH)₄]²⁻ + 2 H⁺ + 2 e⁻ ⇌ [SnF₂(OH)₂]²⁻ + 2 H₂O.", "ωB97M-V": -0.04, "PBE0-D3(BJ)": 0.08, "r²SCAN-D4": -0.08, "CCSD(T)": -0.12}], "agreement": {"margin": 0.05, "all methods": {"on_each_member's_sign": {"agree": 2, "disagree": 1}, "on_each_pair's_order": {"agree": 2, "disagree": 0, "too_close_to_tell": 1}}, "PBE0-D3(BJ) against ωB97M-V": {"on_each_member's_sign": {"agree": 2, "disagree": 0, "too_close_to_tell": 1}, "on_each_pair's_order": {"agree": 2, "disagree": 0, "too_close_to_tell": 1}, "mean_difference": 0.137, "mean_absolute_difference_as_percent_of_the_mean_size": 136.7, "mean_absolute_difference_in_changes_between_members_as_percent_of_their_mean_size": 16.7}, "r²SCAN-D4 against ωB97M-V": {"on_each_member's_sign": {"agree": 2, "disagree": 0, "too_close_to_tell": 1}, "on_each_pair's_order": {"agree": 2, "disagree": 0, "too_close_to_tell": 1}, "mean_difference": -0.0467, "mean_absolute_difference_as_percent_of_the_mean_size": 46.7, "mean_absolute_difference_in_changes_between_members_as_percent_of_their_mean_size": 5.6}, "CCSD(T) against ωB97M-V": {"on_each_member's_sign": {"agree": 2, "disagree": 0, "too_close_to_tell": 1}, "on_each_pair's_order": {"agree": 2, "disagree": 0, "too_close_to_tell": 1}, "mean_difference": -0.0533, "mean_absolute_difference_as_percent_of_the_mean_size": 53.3, "mean_absolute_difference_in_changes_between_members_as_percent_of_their_mean_size": 22.2}}}, {"quantity": "standard potential against the hydrogen electrode, in V, with no outer waters", "methods_and_checks": ["Single points in def2-TZVPD and SMD water, with any CCSD(T) in a local approximation (DLPNO) and near its basis limit, on B3LYP-D4's structures and vibrations of the lowest forms that a learned potential proposed, at 25 °C. Each species' form was chosen by ωB97M-V, allowing for outer waters, and so needn't be its lowest without them, or in another method. Against 76 potentials that were measured, or follow from measured constants, ωB97M-V's values with no outer waters were 0.47 V off on average (83% of their mean size), with a mean error of +0.43. The other methods' average misses were: PBE0-D3(BJ) 0.36, r²SCAN-D4 0.27, LC-ωPBE-D3(BJ) 0.44, CCSD(T) 0.29 (on 12). Between like-charged cases that differ only in the ion or the ligand, the 104 changes were off by 29% of their measured mean size, and 99% of the 83 of 0.2 V or more had the right sign. Within one oxidation state, the 46 changes were off by 18% of their measured mean size, and 100% of the 35 of 0.2 V or more had the right sign. The check of ωB97M-V, whose marks were 0.3 V, 50% and 85%, was missed."], "members": [{"member": "q = 0", "note": "[SnF₂(OH)₂(H₂O)₂] + 2 H⁺ + 2 e⁻ ⇌ [SnF₂(H₂O)] + 3 H₂O.", "ωB97M-V": 0.39, "PBE0-D3(BJ)": 0.46, "r²SCAN-D4": 0.28, "LC-ωPBE-D3(BJ)": 0.32, "CCSD(T)": 0.35}, {"member": "q = −1", "note": "[SnF₂(OH)₃(H₂O)]⁻ + 2 H⁺ + 2 e⁻ ⇌ [SnF₂(OH)]⁻ + 3 H₂O.", "ωB97M-V": 0.31, "PBE0-D3(BJ)": 0.38, "r²SCAN-D4": 0.21, "LC-ωPBE-D3(BJ)": 0.24, "CCSD(T)": 0.27}, {"member": "q = −2", "note": "[SnF₂(OH)₄]²⁻ + 2 H⁺ + 2 e⁻ ⇌ [SnF₂(OH)₂]²⁻ + 2 H₂O.", "ωB97M-V": -0.09, "PBE0-D3(BJ)": -0.02, "r²SCAN-D4": -0.18, "LC-ωPBE-D3(BJ)": -0.17, "CCSD(T)": -0.16}], "agreement": {"margin": 0.05, "all methods": {"on_each_member's_sign": {"agree": 2, "disagree": 0, "too_close_to_tell": 1}, "on_each_pair's_order": {"agree": 3, "disagree": 0}}, "PBE0-D3(BJ) against ωB97M-V": {"on_each_member's_sign": {"agree": 2, "disagree": 0, "too_close_to_tell": 1}, "on_each_pair's_order": {"agree": 3, "disagree": 0}, "mean_difference": 0.07, "mean_absolute_difference_as_percent_of_the_mean_size": 26.6, "mean_absolute_difference_in_changes_between_members_as_percent_of_their_mean_size": 0.0}, "r²SCAN-D4 against ωB97M-V": {"on_each_member's_sign": {"agree": 3, "disagree": 0}, "on_each_pair's_order": {"agree": 3, "disagree": 0}, "mean_difference": -0.1, "mean_absolute_difference_as_percent_of_the_mean_size": 38.0, "mean_absolute_difference_in_changes_between_members_as_percent_of_their_mean_size": 4.2}, "LC-ωPBE-D3(BJ) against ωB97M-V": {"on_each_member's_sign": {"agree": 3, "disagree": 0}, "on_each_pair's_order": {"agree": 3, "disagree": 0}, "mean_difference": -0.0733, "mean_absolute_difference_as_percent_of_the_mean_size": 27.8, "mean_absolute_difference_in_changes_between_members_as_percent_of_their_mean_size": 2.1}, "CCSD(T) against ωB97M-V": {"on_each_member's_sign": {"agree": 3, "disagree": 0}, "on_each_pair's_order": {"agree": 3, "disagree": 0}, "mean_difference": -0.05, "mean_absolute_difference_as_percent_of_the_mean_size": 19.0, "mean_absolute_difference_in_changes_between_members_as_percent_of_their_mean_size": 6.3}}}]}